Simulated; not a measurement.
{"formula": "NbPSe", "space_group": "Immm", "property": "electron–phonon coupling and superconductivity", "method": {"name": "Harmonic phonons and their coupling to the electrons by linear response in r²SCAN, without spin–orbit coupling, and then the isotropic Eliashberg equations, with an assumed μ* of 0.13, the conventional value (arXiv:cond-mat/9604124), which we take at the phonons' root mean square energy", "program": "dft", "known_error": "In our tests on 39 superconductors it gave 0.3 to 5.5 times the measured transition temperature, and typically 1.3 times, on 20 its λ was typically 1.5 times the value inferred from experiment, and a few metals that hardly superconduct, or don't, got transitions of up to 12 K."}, "notes": ["The mesh of phonons stands for a supercell 12 Å wide. The electrons' smearing of 0.4 eV, with which the phonons were calculated, can hide a weak charge-density wave. For the sums over the Fermi surface, the phonons and their coupling were interpolated onto a much denser mesh.", "Our own script gets the gap at 0 K, which is Δ and not 2Δ, from the isotropic transition by Mitrović's fit, the coherence length from that gap, and the penetration depth from λ and the plasma energy, as means over directions for a crystal without defects."], "caution": "Some of these results are doubtful; see the notes after them.", "values": {"electron_phonon_coupling_lambda": 0.42, "lambda_by_the_element_that_moves": {"Nb": 0.16, "P": 0.14, "Se": 0.12}, "three_lowest_branches_share_of_lambda_percent": 23, "most_strongly_coupled_share_of_the_zone_that_gives_half_of_lambda_percent": 40, "superconducting_temperature_K": 0.6, "superconducting_temperature_at_other_mu_star_K": {"0.10": 1.3, "0.16": 0.22}, "superconducting_temperature_anisotropic_K": 1.1, "superconducting_temperature_by_mcmillans_formula_K": 0.7, "superconducting_temperature_by_allen_and_dynes_formula_K": 0.71, "superconducting_gap_meV": 0.091, "gap_spread_percent": 120, "london_penetration_depth_nm": 79, "coherence_length_nm": 680, "sommerfeld_coefficient_with_phonon_enhancement_mJ_per_K2_per_mol_of_formula_units": 3.3, "states_of_both_spins_at_fermi_level_per_eV_per_atom": 0.33, "plasma_energy_eV": 3.0, "root_mean_square_fermi_speed_1e6_m_per_s": 0.42, "coupling_weighted_logarithmic_mean_phonon_energy_meV": 24, "coupling_weighted_root_mean_square_phonon_energy_meV": 28, "lambda_times_mean_square_phonon_energy_meV2": 330, "phonon_energy_below_which_half_of_lambda_lies_meV": 24, "highest_phonon_energy_meV": 49}, "structure": {"cell": {"a": 3.515, "b": 4.834, "c": 12.423}, "sites": [["Nb", "4i", 0, 0, 0.3841], ["P", "4g", 0, 0.237, 0], ["Se", "4j", 0.5, 0, 0.2131]], "relaxed_in": "r²SCAN", "starting_structure": "a measured one from the Crystallography Open Database"}, "ground_state": {"method": "r²SCAN", "program": "dft", "energy_above_hull_meV_per_atom": 57, "magnetic_order": "none"}, "notes_on_the_results": {"notes": ["The density of states is averaged over much less than 0.1 eV, and a mean over that range differs from it.", "The anisotropic transition temperature is from equations that let the gap vary over the Fermi surface, and follow the density of states away from the Fermi level. At a quarter of that temperature, the middle 90% of the states at the Fermi level have gaps of 0.04 to 0.22 meV, a spread of 123% of their mean.", "With an eighth of the points on the mesh for the Fermi surface, λ comes out within 1%, and the transition within 0.1 K. The full mesh's density of states is within 3% of the converged one. The phonons' own mesh wasn't refined. The phonons were calculated directly at none of the wavevectors that would double the primitive cell, so an instability there could be missed."]}, "run_times": {"this_property": ["r²SCAN single point (6 atoms, 96 k-points): 3 s on 4 vCPUs (Intel Xeon 6975P-C).", "r²SCAN single point (6 atoms, 800 k-points): 6 s on 16 vCPUs (AMD EPYC).", "r²SCAN relaxation (6 atoms, 384 k-points, 2 steps): 12 s on 4 vCPUs (Intel Xeon Platinum 8488C).", "r²SCAN DFPT electron–phonon coupling with its ground state, Boltzmann resistivity and Eliashberg equations (6 atoms, 405 k-points, 15-point q-mesh, 7,680-point fine k- and q-mesh): 24 min on 60 vCPUs (Intel Xeon).", "Together these used 24 vCPU-hours."]}}